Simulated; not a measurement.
{"formula": "Ba2SiN2", "space_group": "Cmce", "property": "lattice thermal conductivity", "of": {"temperature_K": 600}, "method": {"name": "the phonons' Boltzmann equation with three-phonon, four-phonon and isotope scattering but none by electrons, and wave-like tunnelling between branches, on forces from r²SCAN", "program": "The DFT code, phono3py 4.13 and FourPhonon 1.3, with our own scripts for the force constants", "known_error": "In our tests near 300 K, some in PBEsol, crystals that were too anharmonic for this method or had imaginary modes came out at 0.3 to 4 times the measured value."}, "notes": ["The crystal is taken as perfectly ordered, and any mixing of its elements on one kind of site, as in a solid solution, would usually lower the conductivity, and greatly if their masses differ widely.", "In r²SCAN the crystal has no gap, or one of under 0.1 eV. Heat that electrons carry, which is most of a good metal's, is left out, and so is their scattering of phonons. In our test, InAs, InSb and black phosphorus, whose calculated gaps are under 0.1 eV, came within 13% of their measured conductivities. Cu, TiC and θ-TaN came within 15% of the lattice's part in published calculations that have that scattering, but W was 4 times as high. Al was about 2 to 3.5 times as high as published even without it. TiN, HfN, TaC and NbC, which were checked for their high values, were 4 to 9 times as high as published lattice parts.", "An element's sites are numbered in the order in which the structure lists them.", "The supercells' electrons are smeared by 0.2 eV, which weakens any anomaly that comes from the Fermi surface.", "Wavevectors q are in the reciprocal axes of the conventional cell."], "caution": "Some of these results are doubtful; see the notes after them.", "values": {"conductivity_W_per_m_K": null}, "structure": {"cell": {"a": 5.867, "b": 11.624, "c": 12.768}, "sites": [["Ba", "8f", 0, 0.0541, 0.1421], ["Ba", "8f", 0, 0.1424, 0.5754], ["Si", "8f", 0, 0.2357, 0.3374], ["N", "8f", 0, 0.0904, 0.3623], ["N", "8f", 0, 0.1671, 0.9374]], "relaxed_in": "r²SCAN", "starting_structure": "a guess, made by putting other elements into a known structure and scaling its cell"}, "ground_state": {"method": "r²SCAN", "program": "dft", "energy_above_hull_meV_per_atom": 201, "magnetic_order": "none"}, "notes_on_the_results": {"notes": ["The conductivity isn't settled, since in displacements as large as thermal motion's at 600 K the cubic forces are 31.2% of the harmonic ones, and we trust force constants of the lattice at rest only up to 30%. The fitted force constants give no imaginary phonon.", "Its phonons' widths are on average 9.0% of their frequencies, where we trust this perturbation theory only up to 8%. The solution itself came to 0.99 W/(m K), as a mean over directions. That and the figures below may be far off, and count as no values. In our tests, crystals that were too anharmonic mostly came out at 0.4 to 0.9 times their measured conductivities, but CuI at 4 times. The force constants were fitted to the forces in 70 randomly displaced supercells, without the long-range forces of Born charges, which need a gap.", "By direction, the solution came to 1.13 W/(m K) along a, 1.01 along b and 0.84 along c.", "The heat capacity is 1.81 MJ/(m³ K). In displacements as large as classical thermal motion's, the cubic forces are 31% of the harmonic ones. The strongest bonds set that figure, which says little of a loosely held atom. Over all the modes, most of which carry little heat, the phonons' widths are on average 9.0% of their frequencies. Four-phonon collisions make 21% of the scattering of those that carry the heat.", "Half of the heat is carried by phonons below 42 cm⁻¹, and nine tenths below 214, in a spectrum that reaches 875 and whose widest gap runs from 454 to 716. Half is carried by free paths of over 6.6 nm, in modes that hold 1.2% of the heat capacity. Half is carried by phonons that are faster than 2.0 km/s, and half by those that live longer than 3.1 ps. These medians follow whichever modes still carry the heat, so more scattering can raise them.", "By frequency, in steps of 50 cm⁻¹ from zero, the shares of the heat are 62, 18, 3, 5, 7 and 3%, with 3% above 300. By branch, counted from the lowest at each wavevector, the first 6 carry 20, 21, 12, 8, 9 and 1%, and the other 54 together 30%.", "These are the 8 modes with the largest shares of the heat on this mesh of 270 wavevectors, each with its number of equivalent wavevectors, its frequency, speed and lifetime, and their joint share: branch 2 at q = (1/9, 0, 0), ×2, 13 cm⁻¹, 2.2 km/s, 46 ps, 3.6%; branch 3 at q = (1/9, 1/5, 0), ×4, 35 cm⁻¹, 3.9 km/s, 7.4 ps, 3.2%; branch 2 at q = (0, 1/5, 0), ×2, 12 cm⁻¹, 2.1 km/s, 49 ps, 3.1%; branch 5 at q = (1/9, 1/5, 1/3), ×8, 46 cm⁻¹, 3.4 km/s, 4.2 ps, 3.1%; branch 3 at q = (0, 1/5, 0), ×2, 27 cm⁻¹, 4.3 km/s, 9.4 ps, 2.5%; branch 4 at q = (1/9, 0, 1/3), ×4, 38 cm⁻¹, 3.5 km/s, 4.7 ps, 2.1%; branch 1 at q = (0, 1/5, 1/3), ×4, 17 cm⁻¹, 1.8 km/s, 16 ps, 2.0%; branch 1 at q = (1/9, 0, 1/3), ×4, 23 cm⁻¹, 2.3 km/s, 9.4 ps, 1.9%. The modes nearest Γ also stand for the longer waves that the mesh misses, so their shares, and those of the lowest frequencies, depend on the mesh. The four-phonon rates are sampled at random, so the lifetime and share of a mode that is scattered mostly that way can be far off.", "It would be 23% higher without four-phonon scattering, the same with one isotope of each element, and 1% lower by relaxation times, which treat every collision as resisting the flow. Tunnelling between modes gives 31% of it, or 0.31 W/(m K), which is left out of the shares of the heat above. Our own correction for the longest sound waves, which phono3py's mesh samples poorly, gives 9% of the conductivity. In grains of 100 nm, whose walls scatter every phonon, it is 0.90 W/(m K), or 91% as much. That includes 0.31 W/(m K) of tunnelling, which was calculated again with the walls' scattering added to the modes' widths. Of the heat in those grains, tunnelling aside, half is carried below 45 cm⁻¹ and nine tenths below 223, and the lowest three branches carry 48%. With tunnelling, the conductivity within such a grain is 1.04 W/(m K) along a, 0.90 along b and 0.78 along c. Tunnelling isn't calculated again for the mean values without four-phonon scattering and with one isotope of each element, but is held at 0.31 W/(m K).", "By the fitted force constants, the lowest optical mode at Γ is 31 cm⁻¹, moving the atoms mostly along a, with 79% of its kinetic energy on Ba (54% on Ba2 and 25% on Ba1) and 12% on N; and the lowest mode of the waves that double the cell, at q = (0, 0, 1/2), is 17 cm⁻¹, moving the atoms mostly along a, with 81% of its kinetic energy on Ba (44% on Ba2 and 37% on Ba1). Under 40 cm⁻¹ the fit can be off by tens of cm⁻¹, and can hide a weak instability. A mode can be low because its atoms are heavy, so these shares needn't show which atom is held most loosely.", "At 600 K its phonons are strongly damped. Heat then also shifts their frequencies, which is left out, and can change the value by a third or more.", "A separate calculation of its harmonic spectrum, by frozen waves, found no imaginary mode at its own wavevectors.", "The remaining notes are on the crystal's structure and ground state.", "The ground state's bands, in r²SCAN, touch or overlap only slightly, and that functional can close a real gap."]}, "run_times": {"this_property": ["Drawing of randomly displaced supercells: 2 s on 4 vCPUs (Intel Xeon).", "r²SCAN single point, 74 runs: from 20 s (60 atoms, 18 k-points) to 2.1 min (100 atoms, 36 k-points) on 16 vCPUs (AMD EPYC), summing to 56 min.", "phono3py and FourPhonon, phonon Boltzmann transport with three-phonon scattering and randomly sampled four-phonon processes, after a fit of force constants to given forces (20 atoms, 270 three-phonon q-points): 8.2 min on 16 vCPUs (AMD EPYC).", "Together these used 17 vCPU-hours."]}}